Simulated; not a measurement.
{"formula": "EuIrP", "space_group": "P2_13", "property": "magnetic moments under pressure", "method": {"name": "r²SCAN, from cells of slightly less and more volume with the shape and atoms relaxed, at 0 K", "program": "dft", "known_error": "In our tests of r²SCAN on three strongly magnetic metals, the net moment's fall with pressure was within 12% of the measured one in two of them, but three times too small in YFe₂, and in 29 crystals whose d ln m/d ln V was 1 or more, another meta-GGA found no magnetic order in half, and typically differed by a factor of two in the rest."}, "notes": ["The values leave out spin–orbit coupling.", "The remaining notes are on the crystal's structure and ground state.", "r²SCAN puts Eu's filled 4f levels too high, which narrows the gap of a compound of divalent Eu or closes it, and its volume can be 5% too small. It also binds trivalent Eu too weakly, by about 0.6 eV for each Eu atom beyond its usual error, in our test against measurement.", "r²SCAN can choose the wrong magnetic order in a metal."], "caution": "The crystal's structure or ground state is in some doubt; see the notes after the results.", "values": {"log_moment_slope_with_log_volume": 0.07, "hydrostatic_bulk_modulus_GPa": 117}, "structure": {"cell": {"a": 6.252}, "sites": [["Eu", "4a", 0.1114, 0.1114, 0.1114], ["Ir", "4a", 0.4147, 0.4147, 0.4147], ["P", "4a", 0.8323, 0.8323, 0.8323]], "relaxed_in": "r²SCAN", "starting_structure": "a calculated one from the Materials Project"}, "ground_state": {"method": "r²SCAN", "program": "dft", "energy_above_hull_meV_per_atom": 0, "magnetic_order": "ferromagnetic", "kind_of_order_is_decided_in_this_method": false}, "notes_on_the_results": {"notes": ["With 2% less and more volume (steps of 0.02 in ln V), and the shape and atoms relaxed, in the same magnetic order, the pressure changes by +2.45 and −2.23 GPa, which is a bulk modulus of 117 GPa.", "The integral of the spin density's size, which is 2.34 μB per atom, changes by −0.15% when squeezed and by +0.15% when stretched, so d ln m/d ln V is 0.07. The net moment changes by −0.006 and +0.006 μB per formula unit.", "The remaining notes are on the crystal's structure and ground state.", "The magnetic order is undecided, since the lowest states are too close to rank with confidence.", "Spin–orbit coupling takes the ground state's density of states at the Fermi level from 0.80 to 1.07 per eV per atom. So large a change may come from a sharp peak, and is then unreliable."]}, "run_times": {"this_property": ["r²SCAN relaxation in a fixed cell, 3 runs (12 atoms, 432 k-points, spin-polarised): from 33 s (2 steps) to 66 s (4 steps) on 16 vCPUs (AMD EPYC), summing to 2.7 min."]}}